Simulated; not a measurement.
{"property": "core-level binding energies and their shifts (XPS)", "surface": "Si(100)-(2×1), with one OH and one H on each dimer, and every OH on the same side of the row", "species": "The face's own top atoms, with nothing added.", "structure_from": "r²SCAN+rVV10 in our DFT code relaxed it.", "series": ["Core levels of the hydroxylated (100) faces of Si and Ge, changing the share of Ge", "Core levels of Si(100), changing how the surface is ended"], "slab": "The slab was cut from the bulk crystal, with 7 atomic layers and an H-capped back. The lowest 2 layers and their H are held. The best arrangements from annealing with the learned potential PET-MAD-S were at most 0.01 eV lower in DFT. Here its cell has 56 Si, 24 H and 4 O in all, on 1.18 nm². The clean face is metastable, as a rearranged form of a slab of 84 atoms lies about 0.8 eV lower in r²SCAN+rVV10.", "definition": "A binding energy is the energy that takes one electron out of that atom's core shell, with the other electrons relaxed and the nuclei held, as in the main line of an X-ray photoelectron spectrum (XPS). It counts from the clean face's vacuum level, with the substrate's own lines held where they are on the clean face, as spectra are aligned in practice. A measured spectrum counts from the sample's Fermi level, and so lies several eV lower, so it's the distances between the lines here, the substrate's included, that compare with one. A shift is this line less the other, so that a positive one is a higher binding energy. Its initial-state part is the change in the depth of the shell's Kohn–Sham level without a hole, and its final-state part is the rest, which is negative where the hole is better screened. Satellites, multiplets and vibrations are left out.", "method": "Plane-wave PAW DFT in VASP 6.6.1, in r²SCAN, HSE06 and PBEsol, all on that one structure, with a cutoff of 450 eV, real-space projectors, Gaussian smearing of 0.05 eV, a shifted 2×2 mesh, and the Coulomb kernel cut off across the vacuum. The PAW files are Si_GW, H and O. Each energy is the difference of two self-consistent total energies, with and without the hole (ΔSCF). The hole is spherical and has no spin, and the rest of the core is frozen. The runs have no spin. The electron leaves the slab. Our own classical correction turns the thin slab, with a hole in every cell, into a thick solid with one hole. It treats the hole as a charge in a layered dielectric (after Komsa and Pasquarello, Phys. Rev. Lett. 110, 095505, 2013), whose permittivity is the slab's own answer to a field in r²SCAN. With a hole the bands' fillings are held, with few or no empty bands, so VASP's warnings of too few bands and of their order are expected. The energy is minimised until a step gains under 3 meV, or for at most 16 steps (twice, if those still gain over 30), in PBEsol from the ground state's orbitals, and then in each other functional from the last one's. That aims at the state which grows out of the ground state, though where the hole pulls an empty level down, electrons can drift into it. HSE06 took one point of that mesh, plus r²SCAN's change from there to the whole mesh. Charges are Bader's, from critic2, and count the hole's own. They're only a rough guide to a shift, since a hole makes its atom's basin swell, and the border between two atoms of one element moves easily. A bond here is a distance within about 0.4 Å of the sum of two covalent radii.", "scale": "The calculation gives only differences, so each functional is made to match one measured line of each element, which no shift depends on: O 1s at 539.9 eV in H2O gas (as given by Ozaki et al., 2016); Si 2p3/2 at 107.1 eV in SiH4 gas (our estimate from the 107.3 eV that Ozaki et al., 2016 give for Si 2p, which we take for the doublet's centre).", "known_errors": "Our lab check was on bare and ended faces of Si, Ge, diamond and SiC, small organic molecules on Si and Ge, and bare III–V faces. r²SCAN missed 31 measured shifts between two lines of one element in one sample by 0.12 eV on average, or 25% of their mean size (HSE06 by 0.12 eV and PBEsol by 0.14 eV), and by 0.6 at most, and had the right sign in 24 of the 25 of 0.2 eV or more. It missed 6 distances between lines of unlike elements by 0.17 eV on average, or 0.06% (HSE06 by 0.16 eV and PBEsol by 0.24 eV), and by 0.3 at most. In a change of those from one species or surface to another it missed by 0.23 eV, or 25% of the changes' mean size. That met our own marks. On the molecules by which we chose the PAW files, r²SCAN's shifts differed on average from those of all-electron PySCF, whose whole core relaxes, by 0.03 eV for O (2%; 8 molecules; 0.05 eV in the final-state part alone) and 0.18 eV for Si (7%; 6 molecules; 0.11 eV in the final-state part alone). In tests on a few insulators and semiconductors, a line moved by 0.03 eV on average and 0.16 at most with the holes twice as far apart, at the same coverage (21 holes, in PBEsol); by 0.03 eV on average and 0.10 at most with a thicker slab (9 holes, in PBEsol); by 0.01 eV on average and 0.08 at most with a finer k-mesh (15 holes, in PBEsol); by 0.03 eV on average and 0.13 at most with a cutoff of 600 eV and exact projectors (9 holes, in r²SCAN). A line also depends on its structure: bonds 0.02 Å shorter moved one molecule's Hf 4f by 0.22 eV.", "substrate": {"about": "Its own lines are of a hole on one atom near the clean slab's middle, which is only 6 Å under its outermost atoms, moved by their initial-state shifts to the mean of that element's atoms there.", "binding_energy_eV": {"Si 2p3/2": {"r²SCAN": 103.57, "HSE06": 103.68, "PBEsol": 103.71}}, "standard_deviation_of_those_atoms'_levels_in_r²SCAN_eV": {"Si": 0.15}, "electronic_permittivity_in_the_slab's_middle_in_r²SCAN": 11.3}, "lines": [{"line": "O 1s", "atom": "O1", "which_is": "O bonded to H and Si", "atoms_like_it_with_itself": 4, "bond_lengths_ang": {"H": [0.96], "Si": [1.67]}, "height_over_the_clean_face's_outermost_heavy_atom_ang": 0.0, "binding_energy_eV": {"r²SCAN": 536.6, "HSE06": 536.57, "PBEsol": 536.57}, "in_r²SCAN": {"bader_charge_without_and_with_the_hole_e": [-1.46, -0.86], "correction_for_the_hole's_images_already_included_eV": 2.56}}, {"line": "Si 2p3/2", "atom": "Si2", "which_is": "Si bonded to O and 3 Si", "atoms_like_it_with_itself": 4, "bond_lengths_ang": {"O": [1.67], "Si": [2.35, 2.36, 2.42]}, "height_over_the_clean_face's_outermost_heavy_atom_ang": -1.5, "binding_energy_eV": {"r²SCAN": 104.55, "HSE06": 104.65, "PBEsol": 104.59}, "shifts": [{"from": "the substrate's own line", "eV": {"r²SCAN": 0.98, "HSE06": 0.97, "PBEsol": 0.88}, "initial-state_part_in_r²SCAN_eV": 0.6, "final-state_part_in_r²SCAN_eV": 0.38}], "in_r²SCAN": {"bader_charge_without_and_with_the_hole_e": [0.89, -0.27], "correction_for_the_hole's_images_already_included_eV": 2.32}}, {"line": "Si 2p3/2", "atom": "Si3", "which_is": "Si bonded to H and 3 Si", "atoms_like_it_with_itself": 4, "bond_lengths_ang": {"H": [1.49], "Si": [2.35, 2.35, 2.42]}, "height_over_the_clean_face's_outermost_heavy_atom_ang": -1.5, "binding_energy_eV": {"r²SCAN": 103.77, "HSE06": 103.87, "PBEsol": 103.86}, "shifts": [{"from": "the substrate's own line", "eV": {"r²SCAN": 0.2, "HSE06": 0.19, "PBEsol": 0.15}, "initial-state_part_in_r²SCAN_eV": -0.06, "final-state_part_in_r²SCAN_eV": 0.26}], "in_r²SCAN": {"bader_charge_without_and_with_the_hole_e": [0.65, -0.72], "correction_for_the_hole's_images_already_included_eV": 2.32}}, {"line": "Si 2p3/2", "atom": "Si4", "which_is": "Si bonded to 4 Si", "atoms_like_it_with_itself": 8, "bond_lengths_ang": {"Si": [2.35, 2.35, 2.36, 2.37]}, "height_over_the_clean_face's_outermost_heavy_atom_ang": -2.8, "binding_energy_eV": {"r²SCAN": 103.48, "HSE06": 103.6, "PBEsol": 103.64}, "shifts": [{"from": "the substrate's own line", "eV": {"r²SCAN": -0.09, "HSE06": -0.08, "PBEsol": -0.07}, "initial-state_part_in_r²SCAN_eV": -0.17, "final-state_part_in_r²SCAN_eV": 0.08}], "in_r²SCAN": {"bader_charge_without_and_with_the_hole_e": [-0.04, -1.52], "range_of_the_like_atoms'_initial-state_shifts_from_this_one_eV": [-0.01, 0.11], "correction_for_the_hole's_images_already_included_eV": 2.26}}], "agreement_of_the_functionals": {"shifts_whose_sign_they_agree_on": 2, "shifts_whose_sign_they_disagree_on": 0, "other_shifts_within_0.1_eV_of_zero_in_one_or_more": 1, "their_mean_span": "0.05 eV, or 13% of the shifts' mean size"}, "structure": {"about": "In Å, with z along the outward normal. The atoms with lines are numbered, and the slab's nearest atoms follow.", "cell_ang": [[10.872, 0.0, 0.0], [0.0, 10.872, 0.0], [0.0, 0.0, 21.0]], "atoms": ["O1 0.00 0.00 0.00", "Si2 -2.20 -3.11 -1.53", "Si3 -3.19 -7.53 -1.54", "Si4 -6.70 -6.75 -2.76", "H 0.55 0.62 0.49", "H -2.83 -7.89 -0.13", "Si 0.52 -0.39 -1.53", "O -2.74 -2.73 0.00", "H -2.20 -2.10 0.49", "Si -5.40 -8.04 -4.24", "Si -3.98 -4.03 -2.76", "Si -4.12 -9.33 -2.75", "Si -1.40 -6.61 -2.75", "Si -4.91 -5.82 -1.53", "Si -1.26 -1.32 -2.76", "Si -7.63 -8.54 -1.53", "Si -8.12 -5.32 -4.00", "Si -0.48 -4.81 -1.54", "H -0.12 -5.17 -0.13", "O -5.44 -5.43 0.00", "Si -9.42 -9.47 -2.76", "Si 2.24 -2.09 -1.54", "O -8.17 -8.17 0.00", "H -7.62 -7.55 0.50", "Si -2.68 -5.33 -4.24", "Si 0.03 -2.61 -4.23", "H 2.61 -2.46 -0.13"]}, "run_times": ["the ground state of a slab in VASP, in PBEsol and then r²SCAN, with its answer to a field (84 atoms): 541 s on 16 vCPUs (AMD EPYC).", "the ground state of a slab in VASP, in PBEsol and then r²SCAN and then HSE06 (84 atoms): 670 s on 16 vCPUs (AMD EPYC).", "a core hole of a slab in VASP, in PBEsol and then r²SCAN, 5 runs (84 atoms): 189 to 255 s each on 16 vCPUs (AMD EPYC, Intel Xeon).", "a core hole of a slab in VASP, in PBEsol and then r²SCAN and then HSE06, 5 runs (84 atoms): 329 to 424 s each on 16 vCPUs (AMD EPYC)."]}